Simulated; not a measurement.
{"formula": "Ag3AuIn2", "space_group": "Cmmm", "property": "Bader charges", "method": {"name": "r²SCAN, with Bader's analysis of the density", "program": "our DFT code", "known_error": "In our tests on over 100 crystals, our DFT code's and VASP's mean charges of an element differed by 0.01 e in the median, and by about 0.3 e at most, in perchlorates, where our DFT code's match a calculation with all the electrons."}, "notes": ["Sites are numbered by element in the order of the structure's list, and are given only where an element's atoms differ by 0.05 e or more.", "A Bader charge is not an oxidation state: in a salt it's usually smaller, and in an alloy it also counts how the atoms share the space.", "Our own script averages the atoms' charges, and gives any maximum of the density on a bond between two like atoms of a non-metal or metalloid to those atoms.", "Electrons between the atoms, as in an electride, count as an atom's unless the density has a maximum there.", "The values leave out spin–orbit coupling."], "structure": {"cell": {"a": 4.166, "b": 12.746, "c": 4.292}, "sites": [["Ag", "2a", 0, 0, 0], ["Ag", "4i", 0, 0.3327, 0], ["Au", "2c", 0.5, 0, 0.5], ["In", "4j", 0, 0.1582, 0.5]], "relaxed_in": "r²SCAN", "starting_structure": "a calculated one from the Alexandria database"}, "values": {"mean_charges_e": {"Ag": -0.08, "Au": -0.62, "In": 0.43}, "charges_of_unlike_sites_e": {"Ag1": -0.01, "Ag2": -0.12}, "mean_basin_volumes_Å3": {"Ag": 18.3, "Au": 21.6, "In": 18.8}}, "ground_state": {"method": "r²SCAN", "program": "our DFT code", "energy_above_hull_meV_per_atom": 82, "magnetic_order": "none"}, "run_times": {"this_property": ["Our DFT code, r²SCAN single point with Bader charges (6 atoms, 768 k-points): 26 s on 4 vCPUs (AMD EPYC)."]}}